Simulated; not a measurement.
{"formula": "Li3PaHf2Se6", "space_group": "C2/m", "property": "orbital make-up of the electronic states", "method": {"name": "r²SCAN, with Löwdin's projections of the states", "program": "our DFT code", "known_error": "In our tests on 61 crystals, our DFT code and VASP agreed within 0.05 eV on a centre and 1 point on a share nine times in ten, but another choice of orbitals often changes a share by 10 to 60% of itself, and typically moves a centre by 0.1 eV, or by 0.3 for an early metal's d and 0.7 for a metal's p."}, "notes": ["Our DFT code projects the states on free atoms' orbitals, made orthogonal by Löwdin's method, and our own script averages over energy, so counts and shares are approximate.", "A shell's centre is the mean energy of the middle 80% of its filled states, over all its element's atoms, and its marks are the means around their 10% and 90% points. Its count includes its share of the bonds, so a formally empty shell has one too.", "Energies are from the Fermi level, and states are counted down to −12 eV, or −17 for Pa 6d, Hf 5d and Se 4p. A shell may have gaps between its marks, so its centre is a mean and needn't be a level. Weight in a distant band can pull a mark far out, and the centre too.", "In reality the 5f states of Pa are much changed by spin–orbit coupling and by correlation, which are left out, so their figures are only a rough guide.", "Densities of states are of both spins, and are converged to about 5%, except beside narrow peaks and in dips. Those at the Fermi level are averaged over about 0.1 eV, so beside a steep edge they take in its tail.", "The rest of the states lies in shells that aren't named, such as most elements' outer s, or in no orbital, as between the atoms. Most metals' empty p shells aren't projected on, so their neighbours' counts and shares take in part of that weight.", "The d shell of Pa is wide enough to take in part of the neighbours' states, so its weight in the filled states and at the Fermi level can be too high.", "These states are calculated without spin–orbit coupling, which would split Hf 5d and Se 4p.", "The remaining notes are on the crystal's structure and ground state.", "Few compounds of Pa have been made, so a missing competing phase is likelier than usual.", "A partly filled 5f shell has several states in r²SCAN, and a calculation can end in one that is up to 0.1 eV per atom above the lowest, with another gap and another ranking of the magnetic orders. In our tests, r²SCAN's volumes for metals with moments on uranium, plutonium or americium ran from 6% too small to 15% too large.", "The ground state's moments on protactinium are the spins alone, without the orbital moments that spin–orbit coupling brings. The real moments on protactinium, and their order, may be quite different, and in many such metals they vanish.", "DFT can miss strong correlation in the 5f bands of protactinium, so the real states at the Fermi level may be quite different.", "r²SCAN can give a metal moments that are too large, or that the real one lacks, and can choose the wrong order."], "structure": {"cell": {"a": 6.629, "b": 11.482, "c": 7.008, "beta": 108.24}, "sites": [["Li", "2a", 0, 0, 0], ["Li", "4g", 0, 0.3315, 0], ["Pa", "2d", 0, 0.5, 0.5], ["Hf", "4h", 0, 0.1552, 0.5], ["Se", "4i", 0.2414, 0, 0.7622], ["Se", "8j", 0.2445, 0.1764, 0.2529]], "relaxed_in": "r²SCAN", "starting_structure": "a calculated one from the Alexandria database"}, "values": {"filled_shells": {"Pa 6d": {"electrons_per_atom": 2.7, "centre_eV": null, "lower_mark_eV": null, "upper_mark_eV": -0.8}, "Pa 5f": {"electrons_per_atom": 1.9, "centre_eV": -1.21, "lower_mark_eV": -4.1, "upper_mark_eV": -0.1}, "Hf 5d": {"electrons_per_atom": 2.9, "centre_eV": null, "lower_mark_eV": null, "upper_mark_eV": -0.3}, "Se 4p": {"electrons_per_atom": 4.7, "centre_eV": -4.25, "lower_mark_eV": -5.8, "upper_mark_eV": -2.9}}, "states_at_the_fermi_level_per_eV_per_atom": 0.29, "mean_states_per_eV_per_atom_in_ranges_from_the_fermi_level": {"−1.5 to 0 eV": 0.22, "−0.3 to 0 eV": 0.37, "0 to 0.3 eV": 0.33, "0 to 1.5 eV": 0.87}, "shares_at_the_fermi_level_percent": {"Hf 5d": 40, "Pa 5f": 35, "Pa 6d": 10, "Se 4p": 9, "the rest": 5}, "states_at_the_fermi_level_per_eV_per_atom_of_its_element": {"Pa 6d": 0.36, "Pa 5f": 1.22, "Hf 5d": 0.7, "Se 4p": 0.053}}, "ground_state": {"method": "r²SCAN", "program": "our DFT code", "energy_above_hull_meV_per_atom": 49, "magnetic_order": "antiferromagnetic"}, "notes_on_the_results": {"notes": ["Part of Pa 6d lies far down, among the s bands, which pull its lower mark down to −14.0 eV, and can pull its centre too, which comes out at −5.17 eV, so neither is given as a value.", "Part of Hf 5d lies far down, among the s bands, which pull its lower mark down to −9.9 eV, and can pull its centre too, which comes out at −3.46 eV, so neither is given as a value.", "Within 1.5 eV of the Fermi level the density of states, per eV and atom and averaged over about 0.1 eV, is highest (1.87) at +1.35 eV. Unaveraged, it is under 0.002, as in a gap or a very light band, from about −2.23 to −0.98 eV.", "The remaining notes are on the crystal's structure and ground state.", "Against the structure on which the magnetic orders were first compared, the lowest one's relaxation shifts atoms by up to 0.12 Å."]}, "run_times": {"this_property": ["Our DFT code, r²SCAN single point with density of states (24 atoms, 108 k-points, 660-point k-mesh for the density of states, spin-polarised): 7.2 min on 16 vCPUs (Intel Xeon)."]}}